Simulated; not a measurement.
{"fragment": "BHOC(CH3)(CHC(CH3)(O))", "formula": "BC5H8O2", "face": "Cu(111)", "about": "Part of a network of reactions for the thermal atomic layer deposition of Cu on itself. The slab was cut from the crystal at rev-vdW-DF2's lattice (a = 3.608 Å), and is 6.2 Å thick, with its lowest 50% of atoms held. In rev-vdW-DF2's tests of this slab with Cl, CO and an adatom, a finer k-mesh than the energies' moved an energy of adsorption by up to 0.02 eV (1.4%), a wider cell (where the site was the same) by 0.03 eV (2.2%), and more held layers by 0.04 eV (3.0%), where the percentages are of those energies' mean size.", "method": "Plane-wave PAW DFT. rev-vdW-DF2 made the structures and vibrations, from starts that learned potentials proposed, and r²SCAN+rVV10, optB88-vdW and RPBE are single points on those structures. optB88-vdW is close kin to rev-vdW-DF2, so their agreement shows little, and RPBE has no dispersion, so it binds large fragments too weakly. A star marks what is adsorbed. Each fragment is alone in its cell on a clean face, where a film that grows is crowded and rough. Energies are electronic, with no zero-point energy unless they say so. The slab is Cu64, with its lowest 32 atoms held, in a cell of 0.90 nm² by 25 Å, with a dipole correction. Its k-mesh is 2×2 shifted for structures and 4×4 shifted for energies, which are extrapolated from a Gaussian smearing of 0.2 eV. Each energy had a search for lower electronic states. rev-vdW-DF2's also tested for a magnet, and the other methods have spin only where it found one. Free molecules and solids were relaxed in rev-vdW-DF2 too, in cells and meshes of their own, and each method has one cutoff for them and the slab. Atoms count as bonded within 1.22 times the sum of their covalent radii plus 0.1 Å, and hollows of different stacking aren't told apart. Wavenumbers are with the slab held still, so by the reduced mass the stretch of a bond to one of its atoms is too low, by up to about half where that atom is much the lighter.", "search": "The learned potential PET-MAD relaxed 112 starts, which were made by docking it at random sites. It then tried 96 changes to the lowest. Another learned potential relaxed 144 more starts. DFT relaxed 5 of the proposed structures.", "known_errors": ["Against 9 binding energies of H, O and small molecules on Ru, Rh and Ir, derived from measurements, the mean absolute error was 0.33 eV (29% of the mean size) in rev-vdW-DF2, 0.49 (43%) in r²SCAN+rVV10, 0.33 (29%) in optB88-vdW and 0.29 (25%) in RPBE. In rev-vdW-DF2, all of them were too strong. RPBE's error is mostly that of NH₃ and two alkanes, which it binds too weakly or not at all. In rev-vdW-DF2, 7 differences between them of over 0.2 eV (0.61 on average) were 25% off, and 100% had the right sign. So rev-vdW-DF2 missed our pass mark (0.2 eV and 25%, with differences under 50% off and 85% right in sign). Trends between faces are barely tested. No measured case had a halogen, a precursor or a large ligand, or was on Mo or a compound.", "A random 75 early fragments were searched again, about three times as hard and from another seed. In rev-vdW-DF2 that found a state over 0.1 eV lower (3% of a mean formation energy) in 6 of them, by at most 0.8 eV. The larger ones among them had had about 50 to 65 starts on PET-MAD, where later ones have 112."], "first_starts_that_became_something_else_on_PET-MAD": {"cyclo[BHOC(CH3)CHC(CH3)O]*": 8, "cyclo[BHCH(C(CH3)(O))C(CH3)O]*": 2, "[CH3][C]([O])[CH]1[BH]2[O][C]21[CH3]*": 2, "cyclo[BHC(CH3)(CHC(CH3)(O))O]*": 1, "others": 1}, "formation_energy_eV": {"reaction": "BH3(g) + 2 H2O(g) + 5 CH4(g) → BHOC(CH3)(CHC(CH3)(O))* + 9.5 H2(g)", "rev-vdW-DF2": 3.92, "r²SCAN+rVV10": 4.24, "optB88-vdW": 3.79, "RPBE": 6.35, "range": "2.56 eV, 56% of their mean size (0.45 eV without RPBE)", "signs": "agree"}, "in_rev-vdW-DF2": {"bonded": "B to 3 Cu; H to 1 Cu", "bonds_to_the_slab_Å": {"B1–Cu(s)": [2.11, 2.13, 2.18], "H2–Cu(s)": [1.81]}, "own_bonds_Å": {"B1–H2": 1.27, "B1–O3": 1.4, "O3–C4": 1.36, "C4–C5": 1.49, "C4–C9": 1.37, "C9–C11": 1.47, "C11–C12": 1.51, "C11–O16": 1.25}, "bader_charge_e": -0.26, "bader_charges_e": {"B1": 1.1, "O3": -1.32, "C4": 0.53, "C5": 0.01, "C9": -0.08, "C11": 0.89, "C12": -0.01, "O16": -1.13}, "work_function_eV": {"clean": 5.02, "with_it": 4.03}, "d_band_centre_of_the_bonded_atoms_when_clean_eV": -2.44, "largest_move_of_a_slab_atom_Å": 0.14, "wavenumbers_cm-1": "39 63 75 80 93 112 121 138 154 207 215 276 352 368 403 467 531 546 563 602 794 815 900 947 977 987 1000 1112 1117 1176 1237 1314 1331 1350 1391 1401 1408 1413 1512 1581 2026 2876 2928 2965 2987 3044 3064 3072", "poses_and_their_eV_above_it_on_the_structures_mesh": [["B to 3 Cu; H to 1 Cu", 0.0], ["B to 3 Cu; H to 1 Cu", 0.03]], "structure_Å": "B1 0.00 0.00 1.59; H2 -1.15 0.42 1.91; O3 0.75 -0.12 2.75; C4 2.06 -0.51 2.83; C5 2.97 0.59 3.23; H6 2.97 1.38 2.45; H7 4.00 0.24 3.38; H8 2.58 1.06 4.15; C9 2.37 -1.83 2.65; H10 1.53 -2.53 2.61; C11 3.72 -2.39 2.75; C12 3.83 -3.77 3.35; H13 3.74 -3.68 4.45; H14 3.03 -4.43 3.01; H15 4.81 -4.21 3.12; O16 4.74 -1.78 2.37; Cu(s) 1.17 0.67 -0.05; Cu(s) -0.09 -1.53 0.04; Cu(s) -1.40 0.68 0.13"}, "doubts": ["Some of these results are doubtful; see the notes after them."], "notes_on_the_results": {"doubts": ["In DFT 2 of its 5 starts didn't stay whole, and the lowest of those became cyclo[BHOC(CH3)CHC(CH3)O]*, so this minimum may be a high and short-lived one, whose energy is no guide to how strongly the face binds it."]}, "run_times": ["a search for a fragment's poses with the learned potential PET-MAD (80 atoms): 648 s on 16 vCPUs (AMD EPYC).", "relaxations with a learned potential, and not DFT (80 atoms): 46 s on one shared H100.", "rev-vdW-DF2 relaxation of a slab, 6 runs (64 to 80 atoms): 33 to 685 s each on 16 vCPUs (AMD EPYC, Intel Xeon).", "rev-vdW-DF2 single point on a slab, with a search for lower electronic states, 3 runs (64 to 80 atoms): 22 to 910 s each on 16 vCPUs (AMD EPYC, Intel Xeon).", "r²SCAN+rVV10 single point on a slab, with a search for lower electronic states, 2 runs (64 to 80 atoms): 210 to 267 s each on 16 vCPUs (AMD EPYC).", "optB88-vdW single point on a slab, with a search for lower electronic states, 2 runs (64 to 80 atoms): 73 to 80 s each on 16 vCPUs (AMD EPYC, Intel Xeon).", "RPBE single point on a slab, with a search for lower electronic states, 2 runs (64 to 80 atoms): 50 to 52 s each on 16 vCPUs (AMD EPYC).", "rev-vdW-DF2 force constants of an adsorbate by finite differences in the DFT code, 3 runs (80 atoms): 820 to 1,594 s each on 16 vCPUs (AMD EPYC, Intel Xeon)."]}